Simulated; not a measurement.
{"material": "amorphous Zr₇₆La₂₄ oxide", "nominal_atomic_percent": {"La": 8.33, "O": 65.28, "Zr": 26.39}, "how_its_cells_were_made": "The learned potential PET-MAD-S 1.6 cooled 6 melts of about 98 atoms (starting temperature 4000 to 4400 K) at 89 to 97 K/ps, with its pressure corrected to DFT's, to 45% of their starting temperature, and then to 300 K in a few ps. VASP, in r²SCAN+rVV10 without spin, then relaxed each glass's atoms and volume at 0 K. Springs kept the hot anions from pairing. So fast a quench leaves more disorder than a real glass has, and the composition may really crystallise or unmix.", "cell": "Number 1 of 6. One cell's values scatter about the glass's.", "atoms_in_the_cell": {"La": 8, "O": 64, "Zr": 26}, "structure": {"method": "A learned potential's quench, last relaxed in r²SCAN+rVV10 by our DFT code.", "cubic_cell_side_angstrom": 10.992, "positions_angstrom": {"La": [[6.95, 10.86, 2.99], [1.1, 0.0, 10.5], [1.19, 5.33, 5.32], [6.71, 7.23, 1.9], [9.3, 2.13, 5.29], [4.35, 5.89, 7.33], [3.23, 9.97, 7.27], [9.19, 5.64, 10.49]], "O": [[6.81, 10.39, 0.15], [8.38, 4.3, 5.82], [2.28, 0.78, 8.49], [8.39, 9.48, 9.06], [8.43, 8.01, 6.56], [4.93, 9.57, 3.12], [4.36, 7.99, 5.9], [7.95, 7.68, 10.83], [5.77, 1.4, 8.85], [2.33, 3.78, 3.84], [6.0, 7.51, 8.14], [7.63, 1.77, 1.56], [2.78, 8.75, 1.99], [2.72, 9.78, 4.69], [4.69, 9.84, 9.54], [2.26, 6.61, 3.5], [8.09, 6.36, 3.7], [0.43, 5.23, 9.89], [0.34, 2.32, 9.84], [6.04, 10.04, 7.16], [2.12, 8.89, 9.3], [10.21, 3.96, 1.14], [7.24, 0.9, 5.06], [10.71, 2.68, 7.39], [7.76, 4.98, 1.33], [4.98, 6.67, 3.36], [5.14, 5.1, 1.3], [9.7, 9.92, 5.49], [4.23, 4.96, 5.12], [0.6, 1.2, 5.14], [3.15, 1.5, 3.73], [7.17, 8.8, 4.41], [6.65, 6.15, 6.11], [10.38, 7.36, 8.43], [1.79, 7.2, 0.23], [10.12, 6.47, 5.39], [10.35, 6.43, 1.97], [5.18, 3.52, 3.4], [10.98, 8.62, 3.61], [1.99, 6.31, 7.32], [8.14, 4.96, 8.55], [10.52, 10.92, 8.43], [8.45, 9.13, 2.17], [8.52, 2.85, 10.19], [2.54, 3.48, 6.6], [4.23, 1.03, 6.23], [10.87, 9.05, 0.51], [7.77, 3.59, 3.48], [7.97, 1.95, 7.64], [10.7, 3.82, 4.01], [5.41, 4.57, 8.93], [1.31, 10.98, 2.81], [5.28, 7.86, 0.12], [0.94, 9.35, 6.67], [9.68, 0.44, 10.87], [5.64, 2.88, 10.88], [2.67, 4.57, 1.17], [2.69, 3.48, 9.72], [5.07, 0.99, 1.8], [0.98, 2.04, 1.27], [3.48, 6.36, 9.62], [9.92, 1.45, 3.01], [5.78, 3.14, 6.16], [3.31, 10.72, 0.42]], "Zr": [[9.64, 1.68, 8.81], [6.47, 8.77, 9.54], [6.18, 1.03, 6.76], [0.81, 7.79, 1.87], [6.52, 4.53, 4.9], [3.72, 5.08, 2.93], [5.24, 0.58, 10.76], [3.84, 2.79, 5.17], [6.38, 8.34, 6.19], [1.33, 6.92, 9.09], [1.09, 2.06, 3.35], [10.0, 9.2, 7.5], [6.45, 3.39, 1.77], [8.62, 5.95, 6.87], [3.44, 8.51, 10.91], [3.39, 10.86, 2.57], [3.68, 8.13, 3.94], [4.17, 4.7, 10.54], [9.55, 2.0, 1.15], [8.92, 9.49, 0.21], [9.13, 8.11, 4.39], [9.34, 4.92, 2.94], [6.84, 3.17, 9.08], [1.66, 2.56, 8.14], [0.69, 10.2, 4.76], [1.13, 3.79, 0.18]]}}, "density": {"method": "The volume that VASP's r²SCAN+rVV10 gave after the learned potential's quench.", "known_error": "It was 4% from the measured density (root mean square) in 45 oxide glasses and dense films.", "g_per_cm3": 5.63}, "thermal_conductivity": {"method": "Calculated by the harmonic theory of Allen and Feldman, in r²SCAN+rVV10 without spin, by our plane-wave PAW DFT code. That relaxed the cell's atoms again at its volume, to 0.003 eV/Å, and found its force constants by perturbation theory, at 500 eV and Γ. They were interpolated to 4×4×4 wavevectors, with the long-ranged forces of the Born charges. A mode's diffusivity sums its couplings to the others by the heat flux, and we gave that sum's delta function a Gaussian's standard deviation of 1.1 meV, which is four spacings of the lower half of the modes. The modes have Bose–Einstein statistics, and the structure is frozen at every temperature. Anharmonicity, the long free paths of sound waves, any electrons' heat and a film's interfaces are left out.", "known_error": "It usually reads low, and it failed its check on films. For about 55 bulk oxide glasses at room temperature, it gave a median 0.8 of the measured value, and 0.65 to 1.1 for eight in ten. About a quarter of those were measured as diffusivities, which we multiplied by our own heat capacities. For 19 oxide and nitride films the median was 0.8 too, but that range was 0.5 to 1.6, and it predicted the changes between one laboratory's films no better than assuming none. In–Zn and In–Ga–Zn oxides read 0.45 to 0.75, and no oxide of Hf or Zr could be checked. Other temperatures are nearly unchecked, and the cold values can be much lower still, as Si₃N₄'s was at 100 K.", "cautions": ["Some of these results are doubtful; see the notes after them."], "at_300_k_w_per_m_k": 0.895, "along_x_y_and_z_at_300_k_w_per_m_k": [0.943, 0.845, 0.899], "by_temperature_w_per_m_k": {"100 K": 0.445, "150 K": 0.622, "200 K": 0.748, "250 K": 0.835, "300 K": 0.895, "400 K": 0.969, "500 K": 1.01, "600 K": 1.03}, "notes_on_the_results": {"cautions": ["In this cell, the Bragg reflections are near or over our limit for a glass, so there may be some crystalline order."]}}, "dielectric_response": {"method": "Perturbation theory in r²SCAN+rVV10 by our DFT code, on a shifted 2×2×2 mesh, with the ions' part from the harmonic modes at Γ. One soft mode can dominate that part in a cell.", "known_error": "These weren't themselves checked against measurements. In 356 oxide cells both constants were a median 2% above those of a method in VASP, whose static constant erred by about 25% against measured oxides. That one was 1.6 to 1.8 times too high for five of nine films with much La or Zr, and only 0.4 to 0.6 of the four highest measured constants, those of Nb₂O₅, SrTa₂O₆, LaLuO₃ and a bismuth borate.", "electronic_dielectric_constant": 4.51, "static_dielectric_constant": 22.7, "mean_born_charges_e": {"La": 4.35, "O": -2.59, "Zr": 5.03}}, "run_times": ["r²SCAN+rVV10 relaxation, perturbation theory with a field and Allen–Feldman sums in our DFT code (98 atoms): 511 s on 16 vCPUs (AMD EPYC)."]}